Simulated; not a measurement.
{"formula": "Pd3B", "space_group": "Pnma", "property": "dilute substitutional solute", "of": {"solute": "Ti", "on_the_site_of": "Pd"}, "method": {"name": "r²SCAN supercell, relaxed in a fixed cell and corrected for its strain", "program": "dft", "known_error": "In pure non-magnetic metals, plain r²SCAN missed 22 measured heats of solution by 0.13 eV on average and up to 0.5, 32 changes of volume by 0.6 Å³ and up to 3.8, with transition metals' the worst, and 18 bindings with a vacancy by 0.07 eV and up to 0.2, and all three heats at saturation were 0.3 to 0.7 eV too high; no compound was checked."}, "notes": ["One atom of Ti took the place of one of Pd in a supercell of 64 atoms that repeats every 9.7 Å, and the atoms were relaxed in the fixed cell. Each of two unlike sites was calculated.", "An element's sites are numbered in the order in which the structure lists them."], "values": {"replaces": "Pd", "site": ["Pd", "8d", 0.1791, 0.0718, 0.6762], "heat_of_solution_from_its_element_eV": -1.31, "chemical_potential_of_the_replaced_atom_for_that_heat_from_its_element_eV": -0.23, "heat_of_solution_at_saturation_eV": 0.97, "change_of_volume_Å3_per_solute_atom": 0.6}, "structure": {"cell": {"a": 5.483, "b": 7.629, "c": 4.862}, "sites": [["Pd", "4c", 0.0387, 0.25, 0.1587], ["Pd", "8d", 0.1791, 0.0718, 0.6762], ["B", "4c", 0.3886, 0.25, 0.9349]], "relaxed_in": "r²SCAN", "starting_structure": "a measured one from the Crystallography Open Database"}, "ground_state": {"method": "r²SCAN", "program": "dft", "energy_above_hull_meV_per_atom": 0, "magnetic_order": "none"}, "notes_on_the_results": {"notes": ["Its heat of solution on Pd2 is −1.31 eV, counted from ω-Ti (space group P6/mmm, lower in r²SCAN than its usual form), so dissolving it gives off heat. That is for the growth of the host that favours the solute most, with a chemical potential, counted from the element at 0 K, of −0.23 eV for Pd, in equilibrium with solid Pd₂B from the Materials Project. The heat would be −1.01 eV on Pd1. At saturation the heat on Pd2 is 0.97 eV, with chemical potentials, counted from the elements at 0 K, of −2.22 eV for Ti and −0.17 eV for Pd, in equilibrium with solid Pd₄B from Alexandria and solid TiB₂ from the Materials Project. That heat depends on how stable solid Pd₄B really is, for which only a predicted structure was used. The higher the heat at saturation, the less dissolves there. The other elements' sites weren't calculated, and may be cheaper.", "With the Ti on Pd2, relaxing moves the nearest atoms: 2 B by 0.24 Å outwards. The Ti ends 0.16 Å off the site, and as nearest neighbours has 3 B at 2.51 to 2.65 Å and 11 Pd at 2.66 to 2.93 Å. By the cell's stress and the host's bulk modulus, each atom of Ti would swell the crystal by 0.6 Å³, or 5% of a mean atom's volume. The Ti has next to no moment.", "On Pd1 the Ti would change the volume by +1.0 Å³, and has 2 B at 2.40 to 2.44 Å and 8 Pd at 2.74 to 2.83 Å.", "No site between the atoms was calculated. Each cell was relaxed again after the Ti had been pushed 0.3 Å off its place, so that no symmetry could hold it. That gained no more than 0.02 eV. A lower form may still have been missed. Zero-point motion and the entropy of vibrations are left out."]}, "run_times": {"this_property": ["Choice of a supercell: 2 s on 16 vCPUs (AMD EPYC).", "r²SCAN single point, 7 runs: from 18 s (16 atoms, 768 k-points) to 6.2 min (64 atoms, 192 k-points) on 16 vCPUs, summing to 16 min.", "r²SCAN relaxation in a fixed cell, 6 runs (64 atoms, 3×3×3 k-mesh): from 69 s (4 steps) to 2.6 min (5 steps) on 16 vCPUs, summing to 11 min.", "Together these used 7.3 vCPU-hours.", "Its runs, timed or not, include those on the perfect crystal, but not any shared ones behind its elements' energies and its competing phases."]}}